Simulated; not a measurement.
{"formula": "Zr2CuSb3", "space_group": "P-4m2", "property": "surface energy and work function", "of": {"face": "(1 0 0)", "terminations": ["ZrCuSb, with ZrSb2 at 1.96 Å beneath it as cut", "ZrSb2, with ZrCuSb at 1.96 Å beneath it as cut"]}, "method": {"name": "r²SCAN on a slab", "program": "dft", "known_error": "In our r²SCAN tests, work functions were 0.2 eV too low on average and up to 0.7 (37 faces of 16 crystals), and five elements' mean surface energies within 21% of measurement; compounds' are untested."}, "notes": ["The surface stress is rough: in our test on one face of a metal, it went from 0.8 to 1.9 N/m with the mesh and the thickness.", "The cut breaks 14.7 Zr–Sb (2.94 to 3.00 Å), 5.9 Cu–Sb (2.78 Å) and 2.9 Zr–Cu (3.00 Å) bonds per nm², for the two new faces together.", "The slab's two sides differ, so its energy and stress are their means, and any pair of numbers is in the order of the terminations.", "The slab is bare and stoichiometric. A learned potential (PET-OMat) chose its cut and starting positions, from which r²SCAN relaxed it, with its middle held. A reconstruction may have been missed, and no other thickness was tried.", "The values leave out spin–orbit coupling."], "caution": "Some of these results are doubtful; see the notes after them.", "values": {"mean_surface_energy_J_per_m2": 1.32, "work_function_eV": [4.21, 4.08], "mean_tensile_surface_stress_averaged_over_directions_N_per_m": 0.1, "outer_atoms_move_out_from_slab_middle_A": [{"Zr": -0.14, "Cu": -0.4, "Sb": 0.17}, {"Zr": -0.17, "Sb": -0.08}]}, "structure": {"cell": {"a": 3.926, "c": 8.633}, "sites": [["Zr", "2g", 0, 0.5, 0.2634], ["Cu", "1a", 0, 0, 0], ["Sb", "1b", 0.5, 0.5, 0], ["Sb", "2g", 0, 0.5, 0.623]], "relaxed_in": "r²SCAN", "starting_structure": "a measured one from the Crystallography Open Database", "slab": {"atoms": 24, "thickness_A": 15.7, "surface_cell": {"a": 3.93, "b": 8.63, "gamma": 90.0}}}, "ground_state": {"method": "r²SCAN", "program": "dft", "energy_above_hull_meV_per_atom": 65, "magnetic_order": "none"}, "notes_on_the_results": {"notes": ["Another cut of this face gives 1.19 J/m².", "Another cut of this face, which the learned potential puts about as low or lower, wasn't calculated to the end or failed a check."]}, "run_times": {"this_property": ["The learned potential PET-OMat, first guess at the structure, which DFT may not use (6 atoms): 12 s on 4 vCPUs (AMD EPYC).", "The learned potential PET-OMat, screening and relaxations of candidate slabs, 3 runs (at most 112 atoms): from 70 s (1 face) to 4.0 min (12 faces) on 16 vCPUs (AMD EPYC), summing to 6.3 min.", "r²SCAN relaxation in a fixed cell, 6 runs (cell with vacuum): from 20 s (12 atoms, 100 k-points, 4 steps) to 5.5 min (48 atoms, 20 k-points, 9 steps) on 16 vCPUs (AMD EPYC), summing to 16 min.", "r²SCAN single point, 4 runs: from 24 s (12 atoms, 196 k-points, cell with vacuum) to 64 s (6 atoms, 1,596 k-points) on 4 vCPUs (AMD EPYC), summing to 2.5 min.", "r²SCAN single point, 7 runs: from 50 s (12 atoms, 714 k-points) to 3.9 min (48 atoms, 42 k-points, cell with vacuum) on 16 vCPUs (AMD EPYC), summing to 15 min.", "Together these used 10 vCPU-hours.", "These runs were for 6 cuts of its faces together."]}}